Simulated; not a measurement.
{"formula": "YMnFeO5", "space_group": "Pbam", "property": "electronic permittivity and Born charges", "method": {"name": "HSE06 perturbation theory, with the ions held, on the structure from r²SCAN+U (U = 1.7 eV on Mn and 2.5 eV on Fe), in its magnetic order", "program": "dft", "known_error": "In our tests of HSE06 on 15 magnetic insulators, beside four in which it gave no value or didn't finish, the electronic permittivity was typically 6% from the measured one, and no crystal's mean error was much over 10%, except in two compounds of Eu, whose values were 20 and 51% too high."}, "notes": ["The indices and the reflectance, at normal incidence, hold well below the gap and above the vibrations, and the polarisability is by Clausius and Mossotti's relation. A single permittivity is a mean over directions, and the single index and the reflectance follow from the mean electronic permittivity. The principal indices are listed lowest first, and the birefringence is their spread.", "Tensors have x along a and y in the plane of a and b, and a Born tensor is that of the atom at its site's listed position, with a row for each direction of the field. An element's sites are numbered in the structure's order.", "The structure's stability wasn't tested in HSE06.", "The remaining notes are on the crystal's structure and ground state.", "In our tests on oxides, the gap in r²SCAN with a U missed measured ones by 0.5 eV on average, and was about as often too wide as too narrow.", "r²SCAN+U can choose the wrong magnetic order, or give one to a crystal that really has none."], "caution": "Some of these results are doubtful; see the notes after them.", "structure": {"cell": {"a": 7.28, "b": 8.53, "c": 5.704}, "sites": [["Y", "4g", 0.1333, 0.3312, 0], ["Mn", "4e", 0, 0, 0.2502], ["Fe", "4h", 0.1092, 0.6465, 0.5], ["O", "4f", 0, 0.5, 0.2656], ["O", "4g", 0.1602, 0.0575, 0], ["O", "4h", 0.1495, 0.0686, 0.5], ["O", "8i", 0.1049, 0.7977, 0.2409]], "relaxed_in": "r²SCAN+U (U = 1.7 eV on Mn and 2.5 eV on Fe)", "starting_structure": "a calculated one from the Materials Project"}, "values": {"electronic_permittivity": 5.28, "refractive_index": 2.3, "principal_refractive_indices": [2.145, 2.362, 2.379], "birefringence": 0.234, "reflectance_below_the_gap": 0.155, "electronic_polarisability_Å3_per_formula_unit": 12.4, "electronic_permittivity_tensor": [[4.6, 0, 0], [0, 5.66, 0], [0, 0, 5.58]], "born_charges_e": [{"site": "Y", "mean": 3.89, "tensor": [[4.11, 0.48, 0], [0.4, 3.84, 0], [0, 0, 3.72]]}, {"site": "Mn", "mean": 4.34, "tensor": [[2.84, -0.55, 0], [-0.59, 4.5, 0], [0, 0, 5.68]]}, {"site": "Fe", "mean": 3.7, "tensor": [[3.13, -0.24, 0], [0.1, 4.53, 0], [0, 0, 3.44]]}, {"site": "O1", "mean": -2.51, "tensor": [[-1.81, -0.11, 0], [-0.33, -2.97, 0], [0, 0, -2.75]]}, {"site": "O2", "mean": -2.18, "tensor": [[-1.72, -0.16, 0], [-0.15, -1.86, 0], [0, 0, -2.97]]}, {"site": "O3", "mean": -2.42, "tensor": [[-2.91, -0.93, 0], [-1.07, -1.35, 0], [0, 0, -3.01]]}, {"site": "O4", "mean": -2.41, "tensor": [[-1.83, 0.56, -0.05], [0.53, -3.35, 0.59], [0.09, 0.43, -2.06]]}]}, "ground_state": {"method": "r²SCAN+U", "program": "dft", "energy_above_hull_meV_per_atom": 0, "magnetic_order": "ferrimagnetic"}, "notes_on_the_results": {"notes": ["Where the gap without exact exchange is narrow or closed, as it is here, HSE06's electronic permittivity can be far off."]}, "run_times": {"this_property": ["HSE06 single point (32 atoms, 18 k-points, spin-polarised): 93 s on 16 vCPUs (Intel Xeon).", "HSE06 DFPT permittivity and Born charges with their ground state (32 atoms, 18 k-points, further k-points of its own for the field's response, spin-polarised): 19 min on 32 vCPUs (Intel Xeon).", "Together these used 11 vCPU-hours."]}}